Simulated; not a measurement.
{"series": "added Cl, on bare Ir(100)", "what_changes": "the coverage", "about": "These values are gathered from the members' own records, and the series may have further members that aren't given here. A pair of members is compared in the methods that have both. The methods disagree on it if two put it in opposite orders, each by more than any stated margin, and it's otherwise too close to tell if one is within that margin. Signs are counted likewise. A percentage is null where the mean size is within the margin. Agreement between methods doesn't show that they're right.", "quantities": [{"quantity": "the mean energy of 1/2 Cl₂(g) → Cl(surface), in eV", "methods_and_checks": ["r²SCAN+rVV10, on the lowest structures that a search on learned potentials and DFT's relaxations found. A mean or a change counts from the starting surface. RPBE and rev-vdW-DF2 are single points on the r²SCAN+rVV10 structures and lattice, and of those only rev-vdW-DF2 has dispersion. The cell keeps the untreated lattice, so a modified layer can be strained. Energies have no zero-point, thermal or spin–orbit terms, and none is a barrier. Against measurements, r²SCAN+rVV10 overbound atoms on metals by a mean 12% of their bonds (28% for halogens), where RPBE erred by 5%, and its shifts of levels were off by 38%. Both missed our marks."], "members": [{"member": "0.9 per nm², or 1/16 for each (1×1) cell of the unreconstructed face", "note": "The added atoms lie on the surface, and break none of its back bonds.", "r²SCAN+rVV10": -2.35, "RPBE": -1.62, "rev-vdW-DF2": -2.07}, {"member": "3.4 per nm², or 1/4 for each (1×1) cell of the unreconstructed face", "note": "The added atoms lie on the surface, and break none of its back bonds.", "r²SCAN+rVV10": -2.34, "RPBE": -1.59, "rev-vdW-DF2": -2.07}, {"member": "6.8 per nm², or 1/2 for each (1×1) cell of the unreconstructed face", "note": "The added atoms lie on the surface, and break none of its back bonds.", "r²SCAN+rVV10": -2.31, "RPBE": -1.54, "rev-vdW-DF2": -2.04}, {"member": "10.2 per nm², or 3/4 for each (1×1) cell of the unreconstructed face", "note": "The added atoms lie on the surface, and break none of its back bonds.", "r²SCAN+rVV10": -1.93, "RPBE": -1.14, "rev-vdW-DF2": -1.7}, {"member": "13.6 per nm², or 1 for each (1×1) cell of the unreconstructed face", "note": "Back bonds broken in the cell: 16. Added atoms that lie beneath a neighbour: 5. Atoms other than H, N, O, S and halogens that lie over 1.2 Å from the starting places that they best match: 2 Ir (up to 6.7 Å; 2 lifted by over 1.5 Å, and at most 3.5). New bonds among the surface's own atoms: 1 Ir–Ir.", "r²SCAN+rVV10": -1.59, "RPBE": -0.92, "rev-vdW-DF2": -1.38}, {"member": "20.4 per nm², or 3/2 for each (1×1) cell of the unreconstructed face", "note": "Back bonds broken in the cell: 32. Added atoms that lie beneath a neighbour: 12. Atoms other than H, N, O, S and halogens that lie over 1.2 Å from the starting places that they best match: 4 Ir (up to 4.2 Å; 4 lifted by over 1.5 Å, and at most 3.5). Its own record lists a doubt.", "r²SCAN+rVV10": -1.22, "RPBE": -0.63, "rev-vdW-DF2": -1.06}], "agreement": {"margin": 0.03, "all methods": {"on_each_member's_sign": {"agree": 6, "disagree": 0}, "on_each_pair's_order": {"agree": 12, "disagree": 0, "too_close_to_tell": 3}}, "RPBE against r²SCAN+rVV10": {"on_each_member's_sign": {"agree": 6, "disagree": 0}, "on_each_pair's_order": {"agree": 13, "disagree": 0, "too_close_to_tell": 2}, "mean_difference": 0.717, "mean_absolute_difference_as_percent_of_the_mean_size": 36.6, "mean_absolute_difference_in_changes_between_members_as_percent_of_their_mean_size": 15.9}, "rev-vdW-DF2 against r²SCAN+rVV10": {"on_each_member's_sign": {"agree": 6, "disagree": 0}, "on_each_pair's_order": {"agree": 12, "disagree": 0, "too_close_to_tell": 3}, "mean_difference": 0.237, "mean_absolute_difference_as_percent_of_the_mean_size": 12.1, "mean_absolute_difference_in_changes_between_members_as_percent_of_their_mean_size": 9.9}}}, {"quantity": "the change of the work function, in eV", "methods_and_checks": [{"for": ["0.9 per nm², or 1/16 for each (1×1) cell of the unreconstructed face", "3.4 per nm², or 1/4 for each (1×1) cell of the unreconstructed face", "6.8 per nm², or 1/2 for each (1×1) cell of the unreconstructed face", "10.2 per nm², or 3/4 for each (1×1) cell of the unreconstructed face"], "about": "r²SCAN+rVV10, on the lowest structures that a search on learned potentials and DFT's relaxations found. A mean or a change counts from the starting surface. RPBE and rev-vdW-DF2 are single points on the r²SCAN+rVV10 structures and lattice, and of those only rev-vdW-DF2 has dispersion. The cell keeps the untreated lattice, so a modified layer can be strained. Energies have no zero-point, thermal or spin–orbit terms, and none is a barrier. Against measurements, r²SCAN+rVV10 overbound atoms on metals by a mean 12% of their bonds (28% for halogens), where RPBE erred by 5%, and its shifts of levels were off by 38%. Both missed our marks."}, {"for": ["13.6 per nm², or 1 for each (1×1) cell of the unreconstructed face", "20.4 per nm², or 3/2 for each (1×1) cell of the unreconstructed face"], "about": "r²SCAN+rVV10, on the lowest structures that a search on learned potentials and DFT's relaxations found. A mean or a change counts from the starting surface. RPBE and rev-vdW-DF2 are single points on the r²SCAN+rVV10 structures and lattice, and of those only rev-vdW-DF2 has dispersion. The cell keeps the untreated lattice, so a modified layer can be strained. Energies have no zero-point, thermal or spin–orbit terms, and none is a barrier. Against measurements, r²SCAN+rVV10 overbound atoms on metals by a mean 12% of their bonds (28% for halogens), where RPBE erred by 5%, and its shifts of levels were off by 38%. Both missed our marks. A rebuilt layer's shift of levels depends on the structure that its search ended in, which all the methods share. In 76 such layers a second search moved it by a mean 22% (0.24 eV) in r²SCAN+rVV10, and by up to 2 eV, with a change of sign. It moved 78 plain overlayers' shifts by a mean 4%, and seven of those by 0.05 to 0.5 eV."}], "members": [{"member": "0.9 per nm², or 1/16 for each (1×1) cell of the unreconstructed face", "r²SCAN+rVV10": -0.08, "RPBE": -0.07, "rev-vdW-DF2": -0.08}, {"member": "3.4 per nm², or 1/4 for each (1×1) cell of the unreconstructed face", "r²SCAN+rVV10": -0.21, "RPBE": -0.18, "rev-vdW-DF2": -0.25}, {"member": "6.8 per nm², or 1/2 for each (1×1) cell of the unreconstructed face", "r²SCAN+rVV10": -0.26, "RPBE": -0.21, "rev-vdW-DF2": -0.32}, {"member": "10.2 per nm², or 3/4 for each (1×1) cell of the unreconstructed face", "r²SCAN+rVV10": 0.08, "RPBE": 0.07, "rev-vdW-DF2": -0.03}, {"member": "13.6 per nm², or 1 for each (1×1) cell of the unreconstructed face", "r²SCAN+rVV10": 0.88, "RPBE": 0.83, "rev-vdW-DF2": 0.68}, {"member": "20.4 per nm², or 3/2 for each (1×1) cell of the unreconstructed face", "note": "Its own record lists a doubt.", "r²SCAN+rVV10": 1.63, "RPBE": 1.6, "rev-vdW-DF2": 1.44}], "agreement": {"margin": 0.03, "all methods": {"on_each_member's_sign": {"agree": 5, "disagree": 0, "too_close_to_tell": 1}, "on_each_pair's_order": {"agree": 14, "disagree": 0, "too_close_to_tell": 1}}, "RPBE against r²SCAN+rVV10": {"on_each_member's_sign": {"agree": 6, "disagree": 0}, "on_each_pair's_order": {"agree": 14, "disagree": 0, "too_close_to_tell": 1}, "mean_difference": 0.0, "mean_absolute_difference_as_percent_of_the_mean_size": 5.7, "mean_absolute_difference_in_changes_between_members_as_percent_of_their_mean_size": 5.4}, "rev-vdW-DF2 against r²SCAN+rVV10": {"on_each_member's_sign": {"agree": 5, "disagree": 0, "too_close_to_tell": 1}, "on_each_pair's_order": {"agree": 15, "disagree": 0}, "mean_difference": -0.1, "mean_absolute_difference_as_percent_of_the_mean_size": 19.1, "mean_absolute_difference_in_changes_between_members_as_percent_of_their_mean_size": 11.6}}}, {"quantity": "the energy to take off Ir(g), in eV", "methods_and_checks": ["r²SCAN+rVV10. Each value is one local removal from the lowest structure that a search found, with ligands from within 5 Å. What stays behind was only relaxed, so a value is an upper bound, and can jump by several eV between members with the atom that was within reach and how well its hole heals. All the methods share those structures, so their agreement doesn't make such a jump a trend in etching. None has been checked against a measurement. RPBE and rev-vdW-DF2 are single points on the r²SCAN+rVV10 structures and lattice, and of those only rev-vdW-DF2 has dispersion. The cell keeps the untreated lattice, so a modified layer can be strained. Energies have no zero-point, thermal or spin–orbit terms, and none is a barrier."], "members": [{"member": "0.9 per nm², or 1/16 for each (1×1) cell of the unreconstructed face", "note": "Bonds cut: 8 Ir–Ir and 1 Ir–Cl.", "r²SCAN+rVV10": 7.99, "RPBE": 6.83, "rev-vdW-DF2": 8.13}, {"member": "3.4 per nm², or 1/4 for each (1×1) cell of the unreconstructed face", "note": "Bonds cut: 8 Ir–Ir and 1 Ir–Cl.", "r²SCAN+rVV10": 7.64, "RPBE": 6.54, "rev-vdW-DF2": 7.82}, {"member": "6.8 per nm², or 1/2 for each (1×1) cell of the unreconstructed face", "note": "Bonds cut: 8 Ir–Ir and 1 Ir–Cl.", "r²SCAN+rVV10": 8.03, "RPBE": 6.8, "rev-vdW-DF2": 8.14}], "agreement": {"margin": 0.03, "all methods": {"on_each_member's_sign": {"agree": 3, "disagree": 0}, "on_each_pair's_order": {"agree": 2, "disagree": 0, "too_close_to_tell": 1}}, "RPBE against r²SCAN+rVV10": {"on_each_member's_sign": {"agree": 3, "disagree": 0}, "on_each_pair's_order": {"agree": 2, "disagree": 0, "too_close_to_tell": 1}, "mean_difference": -1.16, "mean_absolute_difference_as_percent_of_the_mean_size": 14.8, "mean_absolute_difference_in_changes_between_members_as_percent_of_their_mean_size": 33.3}, "rev-vdW-DF2 against r²SCAN+rVV10": {"on_each_member's_sign": {"agree": 3, "disagree": 0}, "on_each_pair's_order": {"agree": 2, "disagree": 0, "too_close_to_tell": 1}, "mean_difference": 0.143, "mean_absolute_difference_as_percent_of_the_mean_size": 1.8, "mean_absolute_difference_in_changes_between_members_as_percent_of_their_mean_size": 17.9}}}, {"quantity": "the energy to take off IrCl₃(g), in eV", "methods_and_checks": ["r²SCAN+rVV10. Each value is one local removal from the lowest structure that a search found, with ligands from within 5 Å. What stays behind was only relaxed, so a value is an upper bound, and can jump by several eV between members with the atom that was within reach and how well its hole heals. All the methods share those structures, so their agreement doesn't make such a jump a trend in etching. None has been checked against a measurement. RPBE and rev-vdW-DF2 are single points on the r²SCAN+rVV10 structures and lattice, and of those only rev-vdW-DF2 has dispersion. The cell keeps the untreated lattice, so a modified layer can be strained. Energies have no zero-point, thermal or spin–orbit terms, and none is a barrier."], "members": [{"member": "3.4 per nm², or 1/4 for each (1×1) cell of the unreconstructed face", "note": "Bonds cut: 8 Ir–Ir and 5 Ir–Cl. It had 1 of its 3 ligands, and took 2 from other atoms. With the rest in its lowest known form it would be 7.88 eV in r²SCAN+rVV10.", "r²SCAN+rVV10": 8.17, "RPBE": 5.43, "rev-vdW-DF2": 7.63}, {"member": "6.8 per nm², or 1/2 for each (1×1) cell of the unreconstructed face", "note": "Bonds cut: 8 Ir–Ir and 5 Ir–Cl. It had 1 of its 3 ligands, and took 2 from other atoms.", "r²SCAN+rVV10": 8.11, "RPBE": 5.16, "rev-vdW-DF2": 7.58}, {"member": "10.2 per nm², or 3/4 for each (1×1) cell of the unreconstructed face", "note": "Bonds cut: 8 Ir–Ir and 6 Ir–Cl. It had 1 of its 3 ligands, but by the net change it left 1 of those behind, and took 3 from other atoms.", "r²SCAN+rVV10": 4.57, "RPBE": 1.67, "rev-vdW-DF2": 4.41}, {"member": "13.6 per nm², or 1 for each (1×1) cell of the unreconstructed face", "note": "Bonds cut: 1 Ir–Ir and 5 Ir–Cl. It had 3 of its 3 ligands already.", "r²SCAN+rVV10": 4.54, "RPBE": 1.75, "rev-vdW-DF2": 4.13}, {"member": "20.4 per nm², or 3/2 for each (1×1) cell of the unreconstructed face", "note": "Bonds cut: 3 Ir–Cl. It had 3 of its 3 ligands already. Its own record lists a doubt.", "r²SCAN+rVV10": 2.52, "RPBE": 0.15, "rev-vdW-DF2": 2.43}], "agreement": {"margin": 0.03, "all methods": {"on_each_member's_sign": {"agree": 5, "disagree": 0}, "on_each_pair's_order": {"agree": 9, "disagree": 1}}, "RPBE against r²SCAN+rVV10": {"on_each_member's_sign": {"agree": 5, "disagree": 0}, "on_each_pair's_order": {"agree": 9, "disagree": 0, "too_close_to_tell": 1}, "mean_difference": -2.75, "mean_absolute_difference_as_percent_of_the_mean_size": 49.3, "mean_absolute_difference_in_changes_between_members_as_percent_of_their_mean_size": 8.9}, "rev-vdW-DF2 against r²SCAN+rVV10": {"on_each_member's_sign": {"agree": 5, "disagree": 0}, "on_each_pair's_order": {"agree": 9, "disagree": 0, "too_close_to_tell": 1}, "mean_difference": -0.346, "mean_absolute_difference_as_percent_of_the_mean_size": 6.2, "mean_absolute_difference_in_changes_between_members_as_percent_of_their_mean_size": 8.5}}}, {"quantity": "the energy to take off IrCl(g), in eV", "methods_and_checks": ["r²SCAN+rVV10. Each value is one local removal from the lowest structure that a search found, with ligands from within 5 Å. What stays behind was only relaxed, so a value is an upper bound, and can jump by several eV between members with the atom that was within reach and how well its hole heals. All the methods share those structures, so their agreement doesn't make such a jump a trend in etching. None has been checked against a measurement. RPBE and rev-vdW-DF2 are single points on the r²SCAN+rVV10 structures and lattice, and of those only rev-vdW-DF2 has dispersion. The cell keeps the untreated lattice, so a modified layer can be strained. Energies have no zero-point, thermal or spin–orbit terms, and none is a barrier."], "members": [{"member": "10.2 per nm², or 3/4 for each (1×1) cell of the unreconstructed face", "note": "Bonds cut: 8 Ir–Ir. It had 1 of its 1 ligand already.", "r²SCAN+rVV10": 7.13, "RPBE": 5.06, "rev-vdW-DF2": 7.09}, {"member": "13.6 per nm², or 1 for each (1×1) cell of the unreconstructed face", "note": "Bonds cut: 1 Ir–Ir and 5 Ir–Cl. It had 1 of its 1 ligand already.", "r²SCAN+rVV10": 5.98, "RPBE": 4.53, "rev-vdW-DF2": 5.81}], "agreement": {"margin": 0.03, "all methods": {"on_each_member's_sign": {"agree": 2, "disagree": 0}, "on_each_pair's_order": {"agree": 1, "disagree": 0}}, "RPBE against r²SCAN+rVV10": {"on_each_member's_sign": {"agree": 2, "disagree": 0}, "on_each_pair's_order": {"agree": 1, "disagree": 0}, "mean_difference": -1.76, "mean_absolute_difference_as_percent_of_the_mean_size": 26.8, "mean_absolute_difference_in_changes_between_members_as_percent_of_their_mean_size": 53.9}, "rev-vdW-DF2 against r²SCAN+rVV10": {"on_each_member's_sign": {"agree": 2, "disagree": 0}, "on_each_pair's_order": {"agree": 1, "disagree": 0}, "mean_difference": -0.105, "mean_absolute_difference_as_percent_of_the_mean_size": 1.6, "mean_absolute_difference_in_changes_between_members_as_percent_of_their_mean_size": 11.3}}}]}